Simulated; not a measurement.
{"formula": "Cd2SeS", "space_group": "P3m1", "property": "quasiparticle band gap", "method": {"name": "G₀W₀ from r²SCAN, without phonons or spin–orbit coupling, but for the values that name the coupling", "program": "dft", "known_error": "In our tests on 44 semiconductors without heavy atoms, none an oxide, G₀W₀ from r²SCAN missed the measured band gap by 0.15 eV on average, and was more often too wide."}, "notes": ["For the gap with spin–orbit coupling, each band edge is moved as the coupling moves it in r²SCAN.", "The DFT code gives the quasiparticle levels, and our own scripts extrapolate them in plane waves and k-points and interpolate them onto a denser mesh of k-points."], "values": {"band_gap_eV": 2.01, "gap_type": "direct", "valence_top_at": "Γ", "conduction_bottom_at": "Γ", "least_direct_gap_eV": 2.01, "numerical_error_eV": 0.06, "quasiparticle_weight_at_valence_top": 0.77, "quasiparticle_weight_at_conduction_bottom": 0.81, "gap_between_the_same_states_in_r²SCAN_eV": 1.25, "gap_between_the_same_states_with_bare_exchange_eV": 7.1, "band_gap_with_spin_orbit_eV": 1.92, "least_direct_gap_with_spin_orbit_eV": 1.92}, "structure": {"cell": {"a": 4.227, "c": 6.896}, "sites": [["Cd", "1a", 0, 0, 0], ["Cd", "1b", "1/3", "2/3", 0.4787], ["Se", "1a", 0, 0, 0.6162], ["S", "1b", "1/3", "2/3", 0.111]], "relaxed_in": "r²SCAN+rVV10", "starting_structure": "a calculated one from the Materials Project"}, "ground_state": {"method": "r²SCAN+rVV10", "program": "dft", "energy_above_hull_meV_per_atom": 7, "band_gap_eV": 1.19, "magnetic_order": "none"}, "notes_on_the_results": {"notes": ["G₀W₀ starts from r²SCAN without rVV10, whose gap on this structure is 1.25 eV.", "On 144 k-points, with the screening and the empty bands cut off at 100 eV, G₀W₀'s gap is an unconverged 1.79 eV. Extrapolating the mesh, from 72 and 144 points, changes that by +0.04 eV. Extrapolating the basis, by runs with harder PAW files and cutoffs of up to 400 eV on a coarser mesh, and by a remainder that is fitted to higher cutoffs in small cells, changes it by +0.18 eV. The numerical error is about ±0.06 eV, mostly from the basis."]}, "run_times": {"this_property": ["G₀W₀@r²SCAN quasiparticle energies with their ground state, 4 runs (4 atoms): from 10 s (2×2×2 k-mesh, 273 bands, 100 eV screening cutoff) to 32 s (2×2×2 k-mesh, 1,047 bands, 260 eV screening cutoff) on 4 vCPUs (AMD EPYC), summing to 89 s.", "G₀W₀@r²SCAN quasiparticle energies with their ground state, 2 runs (4 atoms): 19 s (144 k-points, 273 bands, 100 eV screening cutoff) and 28 s (2×2×2 k-mesh, 1,970 bands, 400 eV screening cutoff) on 16 vCPUs (AMD EPYC).", "r²SCAN+rVV10 single point with band energies (4 atoms, 144 k-points, bands at 24 k-points): 10 s on 4 vCPUs (AMD EPYC).", "r²SCAN single point, 2 runs (4 atoms): 7 s (144 k-points) and 11 s (450 k-points) on 4 vCPUs (AMD EPYC).", "r²SCAN single point with band energies, 2 runs (4 atoms, 144 k-points): 7 s (bands at 3 k-points) and 10 s (bands at 69 k-points) on 4 vCPUs (AMD EPYC).", "r²SCAN+SOC single point with band energies (4 atoms, 144 k-points, with a search for the band edges over many further k-points): 8 s on 16 vCPUs (AMD EPYC).", "Together these used 24 vCPU-minutes."]}}